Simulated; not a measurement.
{"formula": "SrHf4Se8", "space_group": "R-3m", "property": "band gap", "method": {"name": "HSE06, without phonons or spin–orbit coupling", "program": "dft", "known_error": "In our tests HSE06 closed several narrow gaps, of up to 0.3 eV, and an optical one of 0.75 eV. A zero can also be false where the real crystal has a lower symmetry."}, "notes": ["The calculation keeps the crystal's symmetry, so it could miss a gap that needs orbitals or charges to order, or atoms to pair."], "values": {"band_gap_eV": 0.0}, "structure": {"cell": {"a": 7.487, "c": 21.819}, "sites": [["Sr", "3a", 0, 0, 0], ["Hf", "3b", 0, 0, 0.5], ["Hf", "9d", 0.5, 0, 0.5], ["Se", "6c", 0, 0, 0.2388], ["Se", "18h", 0.1635, 0.8365, 0.5729]], "relaxed_in": "r²SCAN+rVV10", "starting_structure": "a calculated one from the Alexandria database"}, "ground_state": {"method": "r²SCAN+rVV10", "program": "dft", "energy_above_hull_meV_per_atom": 8, "band_gap_eV": 0.0, "band_gap_with_spin_orbit_eV": 0.0, "magnetic_order": "none"}, "run_times": {"this_property": ["HSE06 single point with band energies (13 atoms, 50 k-points, bands at 3 k-points): 44 s on 16 vCPUs (AMD EPYC)."]}}